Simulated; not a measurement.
{"formula": "BiIn3Te6", "space_group": "P2_1/m", "property": "point defect", "of": {"defect": "Sn on In's site", "site": ["In", "2e", 0.4576, 0.25, 0.6641]}, "method": {"name": "r²SCAN+rVV10 supercell at one k-point, searched from several starting structures in PBEsol, corrected for its size, and set against HSE06's band edges", "program": "VASP 6.6.1, with our DFT code for the band edges and the permittivity, and pydefect 0.10.1 for the correction", "known_error": "Twenty donors' levels were 0.15 eV from measured ones on average, but the seven deeper than 0.1 eV were 0.4 off and the worst 1.4; formation energies were 0.5 eV off for Schottky and Frenkel pairs, nearly all in halides, and a like calculation of neutral oxygen vacancies was 0.8 eV off; those tests had no host whose gap r²SCAN closes."}, "notes": ["Only the nearest neighbours are listed, so longer bonds may be left out.", "The remaining notes are on the crystal's structure and ground state.", "Without spin–orbit coupling, the gap in r²SCAN+rVV10 of a compound of Pb, Bi or Po can be far wider than the real one, as it is in PbTe and Bi₂Te₃."], "caution": "Some of these results are doubtful; see the notes after them.", "values": {"host_band_gap_eV": 0.24, "stable_charges": [0, -1], "further_charges_may_be_stable": true, "transition_levels": [{"charges": "0/-1", "above_valence_band_eV": null, "below_conduction_band_eV": null}], "formation_energy_with_fermi_level_at_valence_band_top_eV": {"0": null, "-1": 0.11}, "formation_energy_with_fermi_level_in_mid_gap_eV": -0.01, "growth_for_these_energies": {"favours_the_defect": "most", "chemical_potentials_from_elements_at_0_K_eV": {"Sn": -0.62, "In": -1.03}, "in_equilibrium_with": ["the phases into which the crystal would decompose, in its place", "solid Bi₂Te₃ from the Materials Project", "solid In₂Te₃ from our own calculations", "solid In₂Te₅ from the Materials Project", "solid Bi₆SnTe₁₀ (structure by analogy)"]}}, "structure": {"cell": {"a": 12.458, "b": 4.265, "c": 13.889, "beta": 116.92}, "sites": [["Bi", "2e", 0.2268, 0.25, 0.2398], ["In", "2e", 0.2086, 0.25, 0.9373], ["In", "2e", 0.4576, 0.25, 0.6641], ["In", "2e", 0.8454, 0.25, 0.3108], ["Te", "2e", 0.0066, 0.25, 0.7225], ["Te", "2e", 0.2067, 0.25, 0.5665], ["Te", "2e", 0.4352, 0.25, 0.1875], ["Te", "2e", 0.6366, 0.25, 0.5903], ["Te", "2e", 0.6503, 0.25, 0.1016], ["Te", "2e", 0.8723, 0.25, 0.961]], "relaxed_in": "r²SCAN+rVV10", "starting_structure": "a calculated one from the Alexandria database"}, "ground_state": {"method": "r²SCAN+rVV10", "program": "our DFT code", "energy_above_hull_meV_per_atom": 69, "magnetic_order": "none"}, "notes_on_the_results": {"notes": ["Charges from +1 to −1 were calculated, in a supercell of 60 atoms whose images lie 12.5 Å apart. There, at one mean-value k-point, away from Γ, VASP relaxed twelve defect structures with PBEsol, and then, with r²SCAN+rVV10, the best at each charge that the defect held. A relaxation stops, often at its first step in the second functional, once it is predicted to gain under 4 meV more in the first or 8 meV in the second, and that gain is counted. One that runs out of steps may have up to 50 meV left. The size correction (after Kumagai and Oba) uses a static permittivity of 19 to 107 by axis, from our DFT code's perturbation theory with r²SCAN. That functional gives this crystal a direct gap of only 0.51 eV, so the permittivity is a rough one, from a coarse k-mesh that avoids the points of high symmetry. Of three sites it is on the one that is lowest at a charge of +1, by 0.04 and 0.11 eV in PBEsol. Its other charges were started only there, and on another site its levels may differ.", "Aligned by the mean electrostatic potential, HSE06's valence-band top lies 0.12 eV below r²SCAN+rVV10's, and its conduction-band bottom 0.07 eV above r²SCAN+rVV10's, whose gap is 0.05 eV with the supercell's settings. Spin–orbit coupling is left out, and may narrow that gap by up to about 1 eV. Unless it is said below, a deep level stays put while those edges move, so its depth changes by that edge's shift.", "The level (0/−1) isn't settled: at a charge of 0, not every starting structure settled in the search for a distortion that traps its hole. It isn't known whether the defect can turn positive.", "At a charge of −1, it has 6 Te at 2.95 to 3.51 Å, where In had 4 Te at 2.79 to 2.84 Å, and lies 0.5 Å off the site, and one Te atom has moved 0.9 Å away from the defect's site.", "These energies put the crystal 69 meV per atom above its competing phases of other formulas, so it is taken as level with them, which narrows the chemical potentials' range or fixes them.", "These further numbers aren't settled. With a calculated band mass of 0.4 free-electron masses, a hydrogen-like model would bind the hole at a charge of 0 by under 0.01 eV.", "By a count of its electrons it could be a donor, but no run at a positive charge gave a state that is counted. r²SCAN's valence band lies above HSE06's, and may cover a donor level. So any level near that band may be wrong, and a positive charge may be stable.", "These numbers aren't settled, and are only for information. With the Fermi level at the valence-band top, the formation energy came out at 0.11 eV or less at a charge of 0. A bound isn't a run's energy, but that of the next charge with a weakly bound carrier added.", "With the Fermi level less than 0.13 eV below the conduction-band bottom its energy is below zero, so it would form until it had pushed the Fermi level back. No growth is in equilibrium with so unstable a crystal. Its own atoms' chemical potentials are on average 0.07 eV higher than those that are used, and one element's may be many times that, which would shift the formation energies, but not the levels.", "The remaining notes are on the crystal's structure and ground state.", "Spin–orbit coupling takes the ground state's density of states at the Fermi level from 0.00 to 0.02 per eV per atom."]}, "run_times": {"this_property": ["Our DFT code, r²SCAN single point (20 atoms, 18 k-points): 22 s on 4 vCPUs (AMD EPYC).", "Our DFT code, r²SCAN single point (20 atoms, 70 k-points): 16 s on 16 vCPUs (AMD EPYC).", "Our DFT code, r²SCAN single point with band energies, 4 runs (20 atoms, 40 k-points): from 16 s (bands at 15 k-points) to 37 s (bands at 83 k-points) on 16 vCPUs (AMD EPYC), summing to 91 s.", "Our DFT code, HSE06 single point with band energies, 5 runs (20 atoms, 18 k-points): from 5.8 min (bands at 10 k-points) to 11 min (bands at 6 k-points) on 32 vCPUs, summing to 41 min.", "Our DFT code, r²SCAN single point with band energies (20 atoms, 48 k-points, bands at 4 k-points): 16 s on 16 vCPUs (AMD EPYC).", "Our DFT code, r²SCAN DFPT permittivity and Born charges with their ground state (20 atoms, 15 k-points): 6.9 min on 16 vCPUs (AMD EPYC).", "Our DFT code, r²SCAN DFPT Γ-point phonons with their ground state (20 atoms, 15 k-points): 40 min on 16 vCPUs (AMD EPYC).", "pydefect, finite-size charge corrections, 11 runs: 2 to 4 s each on 4 vCPUs (AMD EPYC), summing to 31 s.", "Its runs, timed or not, include those on the perfect crystal, and any on an element, but not those behind its hull of competing phases."]}}